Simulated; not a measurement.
{"formula": "Y6MgZn", "space_group": "I4/mmm", "property": "orbital make-up of the electronic states", "method": {"name": "r²SCAN, with Löwdin's projections of the states", "program": "our DFT code", "known_error": "In our tests on 61 crystals, our DFT code and VASP agreed within 0.05 eV on a centre and 1 point on a share nine times in ten, but another choice of orbitals often changes a share by 10 to 60% of itself, and typically moves a centre by 0.1 eV, or by 0.3 for an early metal's d and 0.7 for a metal's p."}, "notes": ["Our DFT code projects the states on free atoms' orbitals, made orthogonal by Löwdin's method, and our own script averages over energy, so counts and shares are approximate.", "A shell's centre is the mean energy of the middle 80% of its filled states, over all its element's atoms, and its marks are the means around their 10% and 90% points. Its count includes its share of the bonds, so a formally empty shell has one too.", "In our tests against measurement (in arXiv:1505.05245 and arXiv:2007.11150), r²SCAN put the d states of Zn and Cd 1.6 to 3.2 eV too high.", "Energies are from the Fermi level, and states are counted down to −17 eV. A shell may have gaps between its marks, so its centre is a mean and needn't be a level. Weight in a distant band can pull a mark far out, and the centre too.", "Densities of states are of both spins, and are converged to about 5%, except beside narrow peaks and in dips. Those at the Fermi level are averaged over about 0.1 eV, so beside a steep edge they take in its tail.", "The rest of the states lies in shells that aren't named, such as most elements' outer s, or in no orbital, as between the atoms. Most metals' empty p shells aren't projected on, so their neighbours' counts and shares take in part of that weight.", "The d shell of Y is wide enough to take in part of the neighbours' states, so its weight in the filled states and at the Fermi level can be too high.", "The remaining notes are on the crystal's structure and ground state.", "r²SCAN can give a metal moments that are too large, or that the real one lacks, and can choose the wrong order."], "values": {"filled_shells": {"Y 4d": {"electrons_per_atom": 2.2, "centre_eV": -0.97, "lower_mark_eV": -2.6, "upper_mark_eV": -0.2}, "Zn 3d": {"electrons_per_atom": 10.0, "centre_eV": -6.95, "lower_mark_eV": -7.0, "upper_mark_eV": -6.9}}, "states_at_the_fermi_level_per_eV_per_atom": 0.89, "mean_states_per_eV_per_atom_in_ranges_from_the_fermi_level": {"−1.5 to 0 eV": 1.03, "−0.3 to 0 eV": 1.14, "0 to 0.3 eV": 0.85, "0 to 1.5 eV": 0.96}, "shares_at_the_fermi_level_percent": {"Y 4d": 75, "the rest": 25}, "states_at_the_fermi_level_per_eV_per_atom_of_its_element": {"Y 4d": 0.89, "Zn 3d": 0.01}}, "structure": {"cell": {"a": 5.216, "c": 17.226}, "sites": [["Y", "4e", 0, 0, 0.2489], ["Y", "8g", 0, 0.5, 0.1084], ["Mg", "2a", 0, 0, 0], ["Zn", "2b", 0, 0, 0.5]], "relaxed_in": "r²SCAN", "starting_structure": "a calculated one from the Alexandria database"}, "ground_state": {"method": "r²SCAN", "program": "our DFT code", "energy_above_hull_meV_per_atom": 55, "magnetic_order": "antiferromagnetic"}, "notes_on_the_results": {"notes": ["Within 1.5 eV of the Fermi level the density of states, per eV and atom and averaged over about 0.1 eV, is highest (1.61) at −0.30 eV. It stays above half of that from −1.23 to +0.18 eV. Within 1.5 eV of the Fermi level it is lowest (0.51) at +0.55 eV."]}, "run_times": {"this_property": ["Our DFT code, r²SCAN single point with density of states, 2 runs (8 atoms, 7×7×7 k-mesh, 13×13×13 k-mesh for the density of states, spin-polarised): 83 to 85 s each on 16 vCPUs (AMD EPYC)."]}}